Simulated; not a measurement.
{"formula": "CaAu2SnS4", "space_group": "I222", "property": "Mössbauer parameters", "of": {"nucleus": "119Sn"}, "method": {"name": "r²SCAN+rVV10", "program": "dft", "known_error": "In our tests its isomer shifts missed 27 measured ones by 0.12 mm/s on average, and its splittings were typically a quarter off, and too large for tin(II)."}, "notes": ["The parameters are for atoms at rest. Velocities are for the γ ray of 23.87 keV. The splitting has the sign of eQVzz, for the excited level's tabulated quadrupole moment Q of −132 mb (Stone, IAEA, INDC(NDS)-0833, 2021).", "The isomer shift is against CaSnO₃ or SnO₂, from the density at the nucleus by a straight line that is fitted to the measured shifts of 27 sites. How well it ranks similar crystals hasn't been tested.", "Spin–orbit coupling is left out, which can move the gradients at and beside Au and Sn. In our tests it moved some heavy elements' by next to nothing, and Bi's in Bi₂Se₃ by over half.", "The remaining notes are on the crystal's structure and ground state.", "The gap in r²SCAN+rVV10 is typically 20 to 30% too narrow, by our tests."], "structure": {"cell": {"a": 6.436, "b": 7.096, "c": 8.528}, "sites": [["Ca", "2a", 0, 0, 0], ["Au", "4h", 0.5, 0.2819, 0], ["Sn", "2d", 0, 0.5, 0], ["S", "8k", 0.2091, 0.2891, 0.8404]], "relaxed_in": "r²SCAN+rVV10", "starting_structure": "a calculated one from the Alexandria database"}, "values": {"sites": {"Sn": {"isomer_shift_mm_per_s": 1.46, "quadrupole_splitting_mm_per_s": 0.34, "Vzz_1e21_V_per_m2": -3.95, "asymmetry": 0.57, "Vzz_axis": "along b"}}}, "ground_state": {"method": "r²SCAN+rVV10", "program": "dft", "energy_above_hull_meV_per_atom": 90, "magnetic_order": "none"}, "notes_on_the_results": {"notes": ["By Löwdin's projections, Sn's valence shell holds 1.20 s and 2.00 p electrons, of which the p orbital along the axis of Vzz holds 0.69 electrons, and the two across it 0.66 each on average. These counts move charge from anions to cations, so they compare only between sites with like neighbours, and to about 0.03 electron. In our tests an imbalance of under 0.2 electron followed the gradient poorly. In a few test crystals an s electron was worth about +3.6 mm/s of shift, and a p electron −0.4."]}, "run_times": {"this_property": ["r²SCAN+rVV10 single point with electric field gradients (8 atoms, 192 k-points): 13 s on 4 vCPUs (AMD EPYC).", "r²SCAN+rVV10 single point (8 atoms, 192 k-points): 25 s on 4 vCPUs (AMD EPYC).", "Together these used 2.5 vCPU-minutes."]}}